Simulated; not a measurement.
{"formula": "BiCuOSe", "space_group": "P4/nmm", "property": "Bader charges", "method": {"name": "r²SCAN, with Bader's analysis of the density", "program": "our DFT code", "known_error": "In our tests on over 100 crystals, our DFT code's and VASP's mean charges of an element differed by 0.01 e in the median, and by about 0.3 e at most, in perchlorates, where our DFT code's match a calculation with all the electrons."}, "notes": ["A Bader charge is not an oxidation state: in a salt it's usually smaller, and in an alloy it also counts how the atoms share the space.", "Our own script averages the atoms' charges, and gives any maximum of the density on a bond between two like atoms of a non-metal or metalloid to those atoms.", "The values leave out spin–orbit coupling.", "The remaining notes are on the crystal's structure and ground state.", "The ground state's two gaps alone don't show whether spin–orbit coupling has inverted the bands.", "r²SCAN puts Cu's and Ag's filled d levels too high, so such a compound's gap is typically 0.6 to 1.1 eV too narrow, and can close.", "With spin–orbit coupling a gap in r²SCAN is usually too narrow, unless the bands are inverted, so it needn't be nearer the real one than the gap without."], "structure": {"origin_choice": 2, "cell": {"a": 3.917, "c": 9.035}, "sites": [["Bi", "2c", 0.25, 0.25, 0.3612], ["Cu", "2a", 0.75, 0.25, 0], ["O", "2b", 0.75, 0.25, 0.5], ["Se", "2c", 0.25, 0.25, 0.8276]], "relaxed_in": "r²SCAN", "starting_structure": "a calculated one from the Materials Project"}, "values": {"mean_charges_e": {"Bi": 1.77, "Cu": 0.38, "O": -1.24, "Se": -0.91}, "mean_basin_volumes_Å3": {"Bi": 18.9, "Cu": 13.2, "O": 12.3, "Se": 24.9}}, "ground_state": {"method": "r²SCAN", "program": "our DFT code", "energy_above_hull_meV_per_atom": 0, "magnetic_order": "none"}, "run_times": {"this_property": ["Our DFT code, r²SCAN single point with Bader charges (8 atoms, 256 k-points): 8 s on 4 vCPUs (AMD EPYC)."]}}